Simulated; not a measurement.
{"formula": "Na6MnTe4", "space_group": "P6_3mc", "property": "piezoelectric response", "method": {"name": "r²SCAN+rVV10, from the Berry phases and stresses of strained cells, the Born charges and the vibrations at Γ, at 0 K, with those charges from Berry phases, and with the electronic permittivity in HSE06, in its magnetic order and averaged over that order's domains", "program": "dft", "known_error": "In our tests of r²SCAN on three crystals like wurtzite, d₃₃ was 2 to 20% from the measured one, and a soft crystal's coefficients, or those whose electrons' and atoms' parts largely cancel, can be much further off; none of those tests was on a magnet."}, "notes": ["The coefficients are the independent ones of one structural domain, in Voigt's notation, with x along a and y in the plane of a and b. e is for a held strain, and d for a free crystal. Both change sign in the inverted crystal.", "The values leave out spin–orbit coupling.", "The remaining notes are on the crystal's structure and ground state.", "Without a U, the gap in r²SCAN+rVV10 of a compound with moments on an open d shell can be several times too narrow.", "With spin–orbit coupling a gap in r²SCAN+rVV10 is usually too narrow, so it needn't be nearer the real one than the gap without.", "r²SCAN+rVV10 can choose the wrong magnetic order, or give one to a crystal that really has none."], "caution": "Some of these results are doubtful; see the notes after them.", "structure": {"cell": {"a": 9.999, "c": 7.62}, "sites": [["Na", "6c", 0.1498, 0.8502, 0], ["Na", "6c", 0.4738, 0.5262, 0.3271], ["Mn", "2b", "1/3", "2/3", 0.7056], ["Te", "2b", "1/3", "2/3", 0.0644], ["Te", "6c", 0.1842, 0.8158, 0.5964]], "relaxed_in": "r²SCAN+rVV10", "starting_structure": "a measured one from the Crystallography Open Database"}, "values": {"largest_longitudinal_e_C_per_m2": 0.36, "largest_longitudinal_d_pC_per_N": 20.7, "largest_shear_d_pC_per_N": 23.6, "size_of_hydrostatic_d_pC_per_N": 6.0, "largest_longitudinal_g_mV_m_per_N": 226, "largest_thickness_coupling_k2_percent": 5.3, "largest_shear_thickness_coupling_k2_percent": 6.2, "largest_clamped_film_e31f_C_per_m2": 0.32, "largest_harvesting_figure_GPa": 1.2, "e_C_per_m2": {"e15": 0.08, "e31": 0.13, "e33": -0.36}, "d_pC_per_N": {"d15": 9.8, "d31": 7.3, "d33": -20.7}, "elastic_constants_GPa": {"C11": 38.4, "C12": 21.7, "C13": 14.9, "C33": 27.8, "C44": 8.3}}, "ground_state": {"method": "r²SCAN+rVV10", "program": "dft", "energy_above_hull_meV_per_atom": 6, "magnetic_order": "antiferromagnetic"}, "notes_on_the_results": {"notes": ["Those differ slightly, which adds to the error of any difference between the runs, and can by itself fail a check.", "Perturbation theory here doesn't take r²SCAN with spin, so the electronic permittivity, on which k² and g rest in part, is HSE06's. The field's k-mesh was a little too coarse. So HSE06's response is corrected by half of the change that PBEsol+U shows from that mesh to a converged one, since HSE06's electronic permittivity changed by about that share in our tests. Uncorrected, the mean electronic permittivity is 4.41. In our tests HSE06's electronic permittivity was 5% below the measured one in MnO, and 7 to 25% below PBEsol+U's in four oxides.", "The longitudinal e is largest in size along c, at −0.36 C/m². Of that, −0.09 comes from the electrons with the atoms held, and −0.27 from the atoms' shifts, to which the vibration at 111 cm⁻¹ (75% Na and 24% Te, by kinetic energy) gives −0.24.", "A plate's most nearly longitudinal thickness vibration has a coupling k² of up to 5.3%, with the plate's normal along c. Along it, the static permittivity with the cell held is 9.3, and the stiffness against stretching is 28 GPa. A shear thickness vibration's k² is up to 6.2%, with the normal along any direction 32° from c. Its motion is along (x, y, z) = (0.80, 0.00, −0.60) if the normal lies between x and z, with an e of 0.22 C/m² in size and a stiffness at zero field of 8.7 GPa. The static permittivity along that normal is 9.1.", "In a film that its substrate holds in the plane, the transverse coefficient e₃₁,f, which is the charge on its faces for a stretch in the plane, is up to 0.32 C/m² in size, with the film's normal along c. With that normal, e₃₁,f is +0.32 C/m² for any stretch in the plane. Of the +0.32, +0.08 comes from the electrons with the atoms held, and +0.24 from the atoms' shifts, to which the vibration at 111 cm⁻¹ (75% Na and 24% Te, by kinetic energy) gives +0.17. The harvesting figure e₃₁,f²/ε is up to 1.2 GPa, with the normal along c, where the film's relative permittivity is 9.8.", "In size, the largest longitudinal d is 20.7 pC/N, along c. The largest voltage coefficient g of a plate with electrodes on its faces, which is d over the free crystal's permittivity, both along its normal, is 226 mV m/N, along c. The largest shear coefficient of any cut is 23.6 pC/N in size, with the field along any direction 33° from c, and the shear in a plane that contains the field. The hydrostatic coefficient, which is the polarisation that an equal pressure on all sides gives, is 6.0 pC/N in size. For a field along the polar axis, in whichever sense gives the larger result, the least of the three principal strain coefficients is −7.3 pC/N.", "For comparison, the crystal was relaxed again and calculated wholly in PBEsol, with a U of 3.9 eV on Mn, without dispersion forces. Its volume there is 0.9% larger. Its gap on the k-mesh is then 1.71 eV. That gives a largest longitudinal e of 0.34 C/m² and d of 23.3 pC/N. That relaxation, and any run in PBEsol with phonons or Berry phases, count in this record's times, but not in its values.", "The remaining notes are on the crystal's structure and ground state.", "The ground state's band edges weren't searched for again with spin–orbit coupling, so its gap with that may be too wide."]}, "run_times": {"this_property": ["r²SCAN+rVV10 finite-difference Γ-point phonons with their ground state (44 atoms, 16 k-points, spin-polarised): 66 min on 16 vCPUs (AMD EPYC).", "r²SCAN+rVV10 single point with Berry-phase polarisation, 86 runs (44 atoms, 3×3×3 k-mesh, spin-polarised): 46 s to 2.4 min each on 16 vCPUs (AMD EPYC), summing to 2.3 h.", "HSE06 single point (44 atoms, 4 k-points, spin-polarised): 71 s on 16 vCPUs (AMD EPYC).", "HSE06 DFPT permittivity and Born charges with their ground state (44 atoms, 4 k-points, spin-polarised): 2.8 h on 32 vCPUs (AMD EPYC).", "PBEsol+U single point, 3 runs (44 atoms, spin-polarised): from 26 s (16 k-points) to 37 s (32 k-points) on 16 vCPUs (AMD EPYC), summing to 99 s.", "PBEsol+U single point with band energies, 4 runs (44 atoms, 32 k-points, spin-polarised): from 49 s (bands at 5 k-points) to 4.0 min (bands at 49 k-points) on 16 vCPUs (AMD EPYC), summing to 8.1 min.", "PBEsol+U DFPT permittivity and Born charges with their ground state (44 atoms, 4 k-points, spin-polarised): 18 min on 16 vCPUs (AMD EPYC).", "PBEsol+U DFPT permittivity and Born charges with their ground state (44 atoms, 16 k-points, further k-points of its own for the field's response, spin-polarised): 12 min on 16 vCPUs (AMD EPYC).", "PBEsol+U relaxation (44 atoms, 16 k-points, spin-polarised, 4 steps): 32 s on 16 vCPUs (AMD EPYC).", "PBEsol+U DFPT Γ-point phonons, permittivity and Born charges with their ground state (44 atoms, 16 k-points, further k-points of its own for the field's response, spin-polarised): 7.2 min on 32 vCPUs (AMD EPYC).", "PBEsol+U single point with Berry-phase polarisation, 9 runs (44 atoms, 4×4×4 k-mesh, spin-polarised): 76 s to 2.8 min each on 16 vCPUs (AMD EPYC), summing to 17 min.", "Together these used 163 vCPU-hours."]}}